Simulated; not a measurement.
{"formula": "Sb16Se3", "space_group": "R-3m", "property": "surface energy and work function", "of": {"face": "(1 0 -1 4)", "terminations": ["Sb, with Sb at 0.16 Å, Sb at 0.33 Å, Sb at 0.50 Å and Se at 0.75 Å beneath it as cut", "Sb, with Sb at 0.17 Å, Sb at 0.34 Å, Sb at 0.51 Å and Se at 0.67 Å beneath it as cut"]}, "method": {"name": "r²SCAN+rVV10 on a slab", "program": "dft", "known_error": "In our r²SCAN tests, work functions were 0.2 eV too low on average and up to 0.7 (37 faces of 16 crystals), and five elements' mean surface energies within 21% of measurement; compounds' are untested."}, "notes": ["The surface stress is rough: in our test on one face of a metal, it went from 0.8 to 1.9 N/m with the mesh and the thickness.", "Layers, chains or molecules can stay where the learned potential left them, with forces under the limit, so the outer atoms' moves are unsure.", "The slab's two sides differ, so its energy and stress are their means, and any pair of numbers is in the order of the terminations.", "The slab is bare and stoichiometric. A learned potential (PET-OMat) chose its cut and starting positions, from which r²SCAN+rVV10 relaxed it, with its middle held. A reconstruction may have been missed, and no other thickness was tried.", "The values leave out spin–orbit coupling."], "caution": "The crystal's structure or ground state is in some doubt; see the notes after the results.", "structure": {"cell": {"a": 4.266, "c": 107.559}, "sites": [["Sb", "6c", 0, 0, 0.0515], ["Sb", "6c", 0, 0, 0.1021], ["Sb", "6c", 0, 0, 0.1595], ["Sb", "6c", 0, 0, 0.2096], ["Sb", "6c", 0, 0, 0.2675], ["Sb", "6c", 0, 0, 0.3173], ["Sb", "6c", 0, 0, 0.4211], ["Sb", "6c", 0, 0, 0.4713], ["Se", "3a", 0, 0, 0], ["Se", "6c", 0, 0, 0.3628]], "relaxed_in": "r²SCAN+rVV10", "starting_structure": "a guess, made by putting other elements into another crystal's structure, and relaxing or resizing it with learned potentials", "slab": {"atoms": 57, "thickness_A": 11.0, "surface_cell": {"a": 4.27, "b": 36.19, "gamma": 90.0}}}, "values": {"mean_surface_energy_J_per_m2": 0.49, "work_function_eV": [4.48, 4.4], "mean_tensile_surface_stress_averaged_over_directions_N_per_m": 0.9, "outer_atoms_move_out_from_slab_middle_A": [{"Sb": -0.29}, {"Sb": -0.28}]}, "ground_state": {"method": "r²SCAN+rVV10", "program": "dft", "energy_above_hull_meV_per_atom": 13, "magnetic_order": "none"}, "notes_on_the_results": {"notes": ["The cut breaks 4.5 Sb–Sb (2.90 Å) and 3.2 Sb–Se (2.85 to 3.01 Å) bonds per nm², besides 5.8 Sb–Sb (3.38 to 3.42 Å) and 1.9 Sb–Se (3.41 Å) contacts, for the two new faces together.", "Another cut of this face gives 0.5 J/m², as the mean of its two sides.", "The remaining notes are on the crystal's structure and ground state.", "The ground state's bands, in r²SCAN+rVV10, touch or overlap only slightly, and that functional can close a real gap."]}, "run_times": {"this_property": ["The learned potential PET-OMat, first guess at the structure, which DFT may not use (19 atoms): 7 s on 4 vCPUs (AMD EPYC).", "The learned potential PET-OMat, screening and relaxations of candidate slabs, 4 runs: from 78 s (at most 112 atoms, 1 face) to 5.5 min (at most 112 atoms, 14 faces) on 16 vCPUs, summing to 12 min.", "r²SCAN+rVV10 relaxation in a fixed cell, 4 runs (cell with vacuum): from 34 s (19 atoms, 81 k-points, 6 steps) to 6.5 min (57 atoms, 9 k-points, 15 steps) on 16 vCPUs (AMD EPYC), summing to 12 min.", "r²SCAN+rVV10 single point, 7 runs: from 18 s (19 atoms, 169 k-points, cell with vacuum) to 3.6 min (76 atoms, 26 k-points, cell with vacuum) on 16 vCPUs (AMD EPYC), summing to 14 min.", "Together these used 10 vCPU-hours.", "These runs were for 4 cuts of its faces together."]}}